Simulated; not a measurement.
{"step": "the O vacancy + H₂ → 2 H on its cations", "site": "a vacancy of O", "place": "0.4 Å into the amorphous Al₂O₃ from interface 1, amorphous In₃GaZn₂O₈ under amorphous Al₂O₃", "stack": "amorphous Al₂O₃ on amorphous In₃GaZn₂O₈", "series": ["the reactions of one O vacancy (at O134, a vacancy of O) in a stack of amorphous Al₂O₃ on amorphous In₃GaZn₂O₈, by the reagent", "the step the O vacancy + H₂ → 2 H on its cations, at the O vacancy of amorphous Al₂O₃ in a stack of amorphous Al₂O₃ on amorphous In₃GaZn₂O₈, by its depth at interface 1, amorphous In₃GaZn₂O₈ under amorphous Al₂O₃", "the O vacancy + H₂ → 2 H on its cations, at the vacancy that O134 leaves in a stack of amorphous Al₂O₃ on amorphous InGa₃Zn₂O₈, and in stacks made from the same glass, by the channel's share of In among In and Ga"], "model": "The clean cell has 270 atoms and is 11.0 × 11.0 Å in the plane. It repeats 15 Å of amorphous In₃GaZn₂O₈ and 12 Å of amorphous Al₂O₃, with no vacuum. The periodic stack has 15 Å of amorphous In₃GaZn₂O₈ and 12 Å of amorphous Al₂O₃, with two abrupt interfaces and no hydrogen. Both glasses were melted and quenched together, with walls to keep their cations from mixing, on the learned potential NEP89, and then annealed on the learned potential PET-MAD, while a restraint kept the layers from polarising along the normal. This one was chosen from 8 that r²SCAN relaxed, by their energies, gaps, built-in fields and odd coordinations. It was quenched as InGaZnO₄, and In then replaced half of the Ga, evenly in depth and on the sites with more neighbours. r²SCAN aged it by keeping whichever of 882 local disturbances lowered it, and relaxed its atoms and its period at a fixed area. The glass rearranged on that replacement, with atoms moving by up to 2.1 Å, so a site may have other neighbours than in the InGaZnO₄ stack. It is one model of many possible local structures.", "method": "Plane-wave PAW DFT in our DFT code, with waves that fade out about a cutoff of 510 eV and end at 561, the one k-point (¼, ¼, ¼) and 0.01 eV of Gaussian smearing. A model of springs sketched routes for this step, with its possible partners and the sides from which they meet. A learned potential followed those, and proposed 3 routes. The meta-GGA r²SCAN took a single point at each one's top, and relaxed the ends of the lowest 2, with all atoms free in a fixed lattice. It ran a climbing-image nudged elastic band of five inner images on 1 of them. That path dipped under an end, so it was run again from the dip. The values in the screened hybrid HSE06, the double range-separated hybrid HISS, r²SCAN+rVV10 and the GGA RPBE are single points on r²SCAN's structures. The periodic images of each stage's fitted dipole are removed by this study's own model of layered dielectrics. Every functional's start, top and end were solved with a search for lower electronic states. This is one step at one site of one model, and another mechanism can be lower. The energies have no vibrations, tunnelling or temperature.", "known_errors": "Against 10 measured activation energies of H₂'s reaction with dangling bonds and of the H's loss, with zero-point terms, HSE06 was 0.35 eV off on average (16% of their size). That missed our marks, but beat predicting no change between like cases. The others' mean misses were: HISS 0.36 eV (17%), r²SCAN 0.39 eV (18%). At the Si and Ge of a channel, its barriers counted from H₂ in the gas were on average 0.33 eV too low (21%), and its energies to free an H atom 0.48 eV too high (18%). Some of the measured barriers count from H₂ dissolved in the oxide, which could move that first error by 0.1 eV (6%) either way. Those are all in Si, SiGe, SiC or SiO₂, and no other material's, passivant's or step's energy was checked. In 162 cases drawn at random, a wider search from another seed found a top over 0.1 eV lower in r²SCAN for 11, by up to 1.05 eV (65% of its barrier). In 124 cases, VASP's r²SCAN barrier on the same structures differed by 0.01 eV on average (0.9%). A site alone was relaxed once from the clean stack's structure, with no search for lower forms. ", "notes": ["In r²SCAN an atom over 5 Å away moves by over 0.4 Å between the ends, so the energies may include a change in the stack itself.", "The hybrids' values are single points on r²SCAN's path.", "In HSE06, HISS, r²SCAN, r²SCAN+rVV10 and RPBE the start has spin or a change of bonds elsewhere in the stack. Its energy then depends on this thin cell, so no barrier or reaction energy uses it.", "In HSE06, HISS, r²SCAN, r²SCAN+rVV10 and RPBE the top has an electron in the stack's own bands, or on atoms further from the site. Its energy then may depend on this thin cell, so no barrier or reaction energy uses it."], "conventions": "The reaction energy is the end's less the start's. Each is this route's own local minimum, with the reactants or the products side by side, and their lowest form can lie well under it. Atoms keep their numbers in the clean stack, but for added ones and the site's own H, which follow those, and z runs across the layers. Each near atom is given in one periodic image, so a bond may cross the cell's edge. An IAO charge is an atom's charge in our DFT code's intrinsic atomic orbitals.", "bonds_in_r²SCAN": {"broken": ["In31–O117", "In31–O218", "In38–In39", "In38–O138", "Zn43–O104", "Zn47–O268", "O98–Al182", "O115–Al182", "H271–H272"], "formed": ["Ga7–O117", "Ga11–O264", "In14–O115", "In31–H271", "In38–O132", "In38–O266", "In39–O102", "Zn41–O81", "Zn47–O240", "Al182–H272"]}, "eV over the neutral site alone and H₂ in the gas": {"end": {"HSE06": -0.62, "HISS": -0.81, "r²SCAN": -0.71, "r²SCAN+rVV10": -0.81, "RPBE": 0.04}}, "paths": {"r²SCAN": {"distance_along_it_angstrom": [0.0, 1.07, 2.31, 3.77, 5.23, 7.1, 8.85], "uncorrected_energy_eV": [0.0, 0.02, 0.12, 0.4, 3.01, 2.26, 2.0], "lengths_angstrom": {"Ga7–O117": [3.65, 3.66, 3.64, 3.6, 3.36, 2.34, 2.09], "Ga11–O264": [2.87, 2.88, 2.81, 2.73, 2.69, 2.66, 2.22], "In14–O115": [2.53, 2.54, 2.47, 2.41, 2.22, 2.21, 2.22], "In31–O117": [2.28, 2.29, 2.27, 2.27, 2.39, 3.44, 3.58], "In31–O218": [2.32, 2.32, 2.33, 2.51, 3.02, 3.14, 3.43], "In31–H271": [3.58, 3.14, 3.06, 2.81, 2.02, 1.72, 1.74], "In38–In39": [2.75, 2.75, 3.07, 3.89, 4.06, 4.22, 4.25], "In38–O132": [3.4, 3.4, 3.01, 2.31, 2.28, 2.27, 2.24], "In38–O138": [2.22, 2.22, 2.34, 2.78, 2.95, 3.03, 3.16], "In38–O266": [3.41, 3.4, 2.39, 2.2, 2.13, 2.12, 2.14], "In39–O102": [2.87, 2.86, 2.66, 2.25, 2.19, 2.15, 2.12], "Zn41–O81": [2.42, 2.42, 2.39, 2.21, 2.16, 2.15, 2.1], "Zn43–O104": [2.12, 2.12, 2.25, 2.65, 2.71, 2.77, 2.87], "Zn47–O240": [3.36, 3.36, 3.21, 3.09, 2.98, 2.81, 2.17], "Zn47–O268": [2.04, 2.04, 2.05, 2.1, 2.13, 2.28, 3.16], "O98–Al182": [2.14, 2.14, 2.18, 2.39, 3.12, 3.19, 3.2], "O115–Al182": [1.9, 1.9, 1.9, 1.9, 2.82, 2.88, 2.83], "Al149–H271": [2.74, 2.71, 2.66, 2.66, 2.64, 2.53, 2.63], "Al179–H271": [2.76, 2.44, 2.44, 2.4, 2.43, 3.25, 4.12], "Al182–H272": [3.01, 3.12, 2.84, 2.66, 1.71, 1.61, 1.63], "H271–H272": [0.75, 0.75, 0.75, 0.75, 1.22, 2.61, 3.52]}}}, "hydrogen's_vibrations_in_r²SCAN": {"moving_atoms_with_all_others_held": ["H271", "H272"], "harmonic_modes_per_cm": {"start": [265, 404, 473, 525, 628, 4278], "top": ["950i", 643, 754, 805, 887, 1317], "end": [532, 716, 774, 823, 1734, 1765]}, "zero_point_energy_to_add_eV": {"barrier": {"H": -0.134, "D": -0.095}, "reverse_barrier": {"H": -0.12, "D": -0.085}, "reaction_energy": {"H": -0.014, "D": -0.01}}}, "electrons_in_HSE06": {"gap of amorphous In₃GaZn₂O₈, eV": 2.26, "start": {"iao_charges": {"H271": -0.01, "H272": 0.06, "Al149": 1.29, "Al182": 1.35, "Al179": 1.28}}, "top": {"iao_charges": {"H271": -0.04, "H272": -0.16, "Al149": 1.27, "Al182": 1.21, "Al179": 1.25}, "hirshfeld_spins": {"H271": 0.2, "Al182": 0.11, "H272": 0.1, "In39": -0.07}}, "end": {"iao_charges": {"H271": -0.19, "H272": -0.26, "Al149": 1.27, "Al182": 1.19, "Al179": 1.28}}}, "ends_in_r²SCAN": {"start": [{"atom": "H271", "bonds_angstrom": {"H272": 0.749}}, {"atom": "H272", "bonds_angstrom": {"H271": 0.749}}, {"atom": "Al149", "bonds_angstrom": {"O204": 1.71, "O105": 1.718, "O130": 1.75, "O246": 1.771}, "bond_angles_degrees": [99.9, 104.0, 106.5, 111.5, 115.7, 118.4]}, {"atom": "Al182", "bonds_angstrom": {"O210": 1.772, "O113": 1.814, "O62": 1.83, "O115": 1.902, "O98": 2.144}}, {"atom": "Al179", "bonds_angstrom": {"O112": 1.723, "O216": 1.791, "O106": 1.795, "O62": 1.798}, "bond_angles_degrees": [91.4, 96.4, 107.7, 115.1, 121.7, 122.8]}], "end": [{"atom": "H271", "bonds_angstrom": {"In31": 1.744}}, {"atom": "H272", "bonds_angstrom": {"Al182": 1.628}}, {"atom": "Al149", "bonds_angstrom": {"O105": 1.714, "O204": 1.738, "O130": 1.754, "O246": 1.816}, "bond_angles_degrees": [100.6, 103.9, 104.5, 105.1, 108.5, 130.5]}, {"atom": "Al182", "bonds_angstrom": {"H272": 1.628, "O210": 1.762, "O113": 1.795, "O62": 1.848}, "bond_angles_degrees": [92.1, 96.9, 103.4, 107.4, 111.6, 139.8]}, {"atom": "Al179", "bonds_angstrom": {"O112": 1.756, "O216": 1.783, "O62": 1.805, "O106": 1.822}, "bond_angles_degrees": [90.1, 103.1, 108.3, 111.3, 113.4, 128.5]}]}, "near_atoms_in_r²SCAN_angstrom": {"start": {"H272": [0.17, -0.13, -0.37], "H271": [0.34, -0.37, 0.32], "Al182": [-1.04, 1.67, 1.71], "O62": [-2.19, 0.85, 0.54], "Al179": [-2.23, -0.45, -0.69], "O210": [-0.72, 0.21, 2.66], "O113": [0.57, 2.38, 1.28], "O130": [1.53, -0.39, -2.28], "O105": [2.83, 0.53, 0.1], "Al149": [2.69, -0.75, -1.03], "Al171": [0.22, -1.32, 2.66], "O112": [-1.31, -0.14, -2.12], "O82": [1.94, -0.62, 2.34], "O106": [-2.02, -2.19, -0.28], "In31": [-0.05, -1.61, -3.02], "O204": [2.49, -2.19, -0.12], "O229": [0.73, -2.77, 1.76], "O117": [0.35, -3.32, -1.55], "Al154": [-2.32, -0.52, 3.27], "Al192": [-3.79, 0.97, 1.47], "Ga8": [2.15, -3.61, -1.23], "O216": [-4.01, -0.63, -0.75], "Ga7": [0.5, 4.04, -1.45], "O115": [-1.48, 3.52, 1.82], "Al146": [0.2, 4.17, 1.49], "O246": [4.19, -0.65, -1.97], "O98": [-2.79, 1.62, 2.96], "In14": [-2.49, 3.84, -0.47], "In40": [2.88, 0.62, -3.52], "O240": [4.34, -1.35, 1.56], "Ga11": [-3.86, -2.5, -0.65], "O70": [-1.68, -2.61, -3.92], "Zn47": [5.43, 0.52, -1.01], "Al157": [-3.14, 3.5, 2.58], "O253": [3.36, -3.42, -2.55], "O266": [-3.53, 1.5, -3.23], "O138": [-3.24, 4.12, -2.49], "O268": [5.09, 2.53, -0.99], "O218": [1.1, -3.13, -4.36], "O102": [1.08, 4.66, -3.05], "Zn43": [-3.62, -2.98, -3.95], "O264": [-3.33, -5.3, -0.26], "In39": [-0.53, -4.43, -4.46], "In38": [-2.22, 4.4, -4.45], "Zn41": [3.85, 2.8, -5.25], "O81": [3.15, 5.11, -5.11], "O104": [-3.76, -5.02, -4.53], "O132": [-5.34, 3.51, -5.5]}, "top, those over 0.1 Å from the start": {"H272": [0.0, 0.0, 0.0], "H271": [-0.08, -0.91, -0.81], "Al182": [-0.66, 1.2, 1.03], "O62": [-2.36, 0.86, 0.45], "Al179": [-2.46, -0.45, -0.78], "O210": [-0.76, 0.3, 2.54], "O113": [0.58, 2.49, 1.1], "O130": [1.45, -0.19, -2.4], "O105": [2.76, 0.61, 0.03], "Al149": [2.53, -0.65, -1.1], "O112": [-1.83, 0.0, -2.34], "O106": [-2.13, -2.18, -0.4], "In31": [-0.26, -1.44, -2.75], "O204": [2.37, -2.1, -0.2], "O229": [0.68, -2.68, 1.72], "O117": [0.32, -3.49, -1.67], "Al154": [-2.35, -0.35, 3.25], "Al192": [-3.85, 1.09, 1.56], "O216": [-4.21, -0.74, -0.79], "Ga7": [0.41, 4.15, -1.51], "O115": [-1.54, 3.77, 1.78], "O246": [4.08, -0.61, -1.98], "O98": [-2.96, 1.65, 3.09], "In14": [-2.43, 3.89, -0.25], "O240": [4.27, -1.26, 1.51], "Ga11": [-3.95, -2.61, -0.64], "O70": [-1.6, -2.74, -3.8], "Zn47": [5.21, 0.41, -0.77], "O266": [-3.5, 1.91, -3.78], "O138": [-3.3, 3.92, -2.14], "O268": [4.94, 2.52, -0.89], "O218": [1.34, -3.32, -4.49], "O102": [0.43, 4.82, -3.28], "Zn43": [-3.58, -2.85, -3.82], "O264": [-3.26, -5.18, -0.21], "In39": [-0.37, -4.41, -4.3], "In38": [-2.94, 3.54, -5.04], "Zn41": [3.89, 2.94, -5.18], "O81": [3.33, 5.03, -5.11], "O104": [-3.45, -5.45, -4.59], "O132": [-5.14, 3.45, -5.65]}, "end, those over 0.1 Å from the start": {"H272": [-0.05, 0.01, 0.02], "H271": [0.94, -2.27, -2.48], "Al182": [-0.62, 1.15, 1.03], "O62": [-2.36, 0.87, 0.46], "Al179": [-2.34, -0.5, -0.71], "O210": [-0.76, 0.3, 2.56], "O113": [0.6, 2.46, 1.1], "O130": [1.33, 0.26, -2.3], "O105": [2.7, 0.69, 0.05], "Al149": [2.34, -0.52, -1.1], "Al171": [0.13, -1.26, 2.66], "O112": [-1.72, 0.1, -2.25], "O106": [-1.84, -2.23, -0.43], "In31": [-0.23, -1.1, -3.03], "O204": [2.14, -2.03, -0.27], "O117": [0.36, -4.33, -1.63], "Al154": [-2.38, -0.31, 3.25], "Al192": [-3.86, 1.13, 1.53], "Ga8": [2.03, -3.55, -1.34], "O216": [-4.05, -1.0, -0.78], "Ga7": [0.43, 4.58, -1.49], "O115": [-1.54, 3.68, 1.9], "Al146": [0.18, 4.14, 1.66], "O246": [3.95, -0.68, -1.93], "O98": [-2.99, 1.63, 3.12], "In14": [-2.33, 3.99, -0.15], "In40": [2.82, 0.79, -3.57], "O240": [4.33, -1.22, 1.31], "Ga11": [-3.64, -2.88, -0.61], "O70": [-1.6, -2.63, -3.83], "Zn47": [5.2, -0.33, -0.47], "Al157": [-3.12, 3.51, 2.68], "O266": [-3.55, 1.92, -3.7], "O138": [-3.38, 3.86, -1.94], "O268": [4.77, 2.79, -0.83], "O218": [1.39, -3.5, -4.86], "O102": [0.38, 4.84, -3.45], "Zn43": [-3.6, -2.75, -3.79], "O264": [-3.06, -4.98, -0.16], "In39": [-0.35, -4.31, -4.21], "In38": [-2.99, 3.47, -5.06], "Zn41": [3.88, 2.95, -5.21], "O81": [3.34, 4.99, -5.16], "O104": [-3.46, -5.52, -4.53], "O132": [-5.14, 3.4, -5.7]}}, "run_times": ["r²SCAN relaxation in our DFT code (270 atoms): 64 s on 16 vCPUs (AMD EPYC).", "r²SCAN single point with a search for lower states in our DFT code, 6 runs (269 to 271 atoms): 129 to 545 s each on 16 vCPUs (AMD EPYC).", "sketches of the reaction's routes from a model of springs: 3 s on 2 vCPUs (AMD EPYC).", "searches for saddles and their ends with a learned potential, and not DFT (271 atoms): 55 s on one shared H100.", "r²SCAN single point in our DFT code, 3 runs (271 atoms): 52 to 117 s each on 16 vCPUs (AMD EPYC, Intel Xeon).", "r²SCAN relaxation of a reaction's end in our DFT code, 7 runs (269 to 271 atoms): 120 to 288 s each on 16 vCPUs (AMD EPYC).", "r²SCAN elastic band in our DFT code, 2 runs (271 atoms): 1,687 to 2,090 s each on 16 vCPUs (AMD EPYC).", "HSE06 single point with a search for lower states in our DFT code, 2 runs (271 atoms): 37 to 44 s each on one H200.", "HSE06 single point with a search for lower states in our DFT code, 4 runs (269 to 271 atoms): 38 to 58 s each on one H100.", "HISS single point with a search for lower states in our DFT code, 3 runs (271 atoms): 55 to 83 s each on one H100.", "HISS single point with a search for lower states in our DFT code, 3 runs (269 to 271 atoms): 56 to 102 s each on one H200.", "RPBE single point with a search for lower states in our DFT code, 6 runs (269 to 271 atoms): 112 to 377 s each on 16 vCPUs (AMD EPYC).", "r²SCAN+rVV10 single point with a search for lower states in our DFT code, 6 runs (269 to 271 atoms): 146 to 528 s each on 16 vCPUs (AMD EPYC).", "r²SCAN displacements of hydrogen in our DFT code, 3 runs (271 atoms): 314 to 457 s each on 16 vCPUs (AMD EPYC)."]}